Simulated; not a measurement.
{"formula": "La3Cu2Zn7", "space_group": "R-3m", "property": "optical response and colour of a metal", "method": {"name": "r²SCAN", "program": "dft", "known_error": "In our tests on 21 metals, its reflectance near 633 nm missed the measured one by 4 percentage points in the median, but by 19 to 28 in copper, TiN and AuAl₂, and in an earlier test by 38 in VN."}, "notes": ["The spectrum is that of independent particles, without local fields or spin–orbit coupling. The free electrons' damping isn't calculated, but taken as 0.1 eV. The transitions between bands are smeared by 0.1 eV, and their lifetimes, which would smooth peaks and dips, are left out.", "A reflectance is a flat surface's at normal incidence, and the colour is that of its mirror reflection in daylight. They and ε are means over polarisations. The film is free-standing and has that mean ε, and the sunlight is AM1.5G. The sphere is far smaller than the wavelength, and a value for a range is a mean over photon energy.", "r²SCAN misplaces the f levels of La, so the transitions from or to them are unreliable.", "The lowest plasmon is taken as the first energy at which ε₁ rises through zero with an ε₂ under 2, or under 5 if that zero is sharp. The strongest peak of energy loss can lie far higher. Over 8 eV ε₁ often grazes zero, so the plasmon can be many eV wide, and another zero could have counted. Its energy hasn't been tested against measurement."], "structure": {"cell": {"a": 5.471, "c": 26.184}, "sites": [["La", "3a", 0, 0, 0], ["La", "6c", 0, 0, 0.1471], ["Cu", "6c", 0, 0, 0.334], ["Zn", "3b", 0, 0, 0.5], ["Zn", "18h", 0.1673, 0.8327, 0.2562]], "relaxed_in": "r²SCAN", "starting_structure": "a calculated one from the Alexandria database"}, "values": {"unscreened_plasma_energy_of_free_electrons_eV": 3.77, "least_unscreened_plasma_energy_over_polarisations_eV": 3.69, "polarisation_of_plasmon_and_onset": "none, as they are those of the mean ε", "lowest_plasmon_eV": 12.06, "interband_onset_eV": null, "reflectance_percent": {"450 nm": 62, "550 nm": 65, "633 nm": 63, "650 nm": 63}, "permittivity_at_633_nm": {"ε1": -8.2, "ε2": 21}, "interband_ε2": {"0.5 eV": 121, "0.75 eV": 81, "1 eV": 49, "1.25 eV": 37, "1.5 eV": 27, "2 eV": 21, "3 eV": 9.4, "5 eV": 7.5}, "plasmonic_quality_−ε1/ε2_at_633_nm": 0.39, "colour_CIELAB": {"L*": 84, "a*": -3, "b*": 2, "C*": 3}, "sunlight_absorbed_by_an_opaque_piece_percent": 32, "daylight_through_a_10_nm_film_percent": 21, "width_of_hyperbolic_range_eV": 0.0, "absorption_of_a_small_sphere_in_water_um2_per_um3": {"400 to 700 nm": 17, "700 to 1350 nm": 4.0}, "mean_interband_ε2_from_800_to_2500_nm": 59}, "ground_state": {"method": "r²SCAN", "program": "dft", "energy_above_hull_meV_per_atom": 57, "magnetic_order": "none"}, "notes_on_the_results": {"notes": ["The free electrons' plasma energy is 3.77 eV (3.7 across c and 3.9 along c). With the transitions between bands, the lowest plasmon lies at 12.06 eV, where the mean ε₁ rises through zero and ε₂, with the free electrons' part, is 0.69.", "Up to 8 eV, the mean ε₂ of the transitions between bands has a local peak of 9.1 at 4.6 eV. It is already over 1 at 0.3 eV, the lowest energy that is looked at, so no onset is given. A clear window, in which it stays under 1 just above the plasmon, is looked for only where the plasmon lies under 5 eV.", "At 633 nm, depending on the polarisation, it reflects 64% across c and 62% along c, a contrast of 2 points.", "Between 0.5 and 5 eV, a small sphere of it in water absorbs with its most prominent peak at 3.57 eV, where its cross-section for each volume is 56 μm² per μm³ and ε is −1.9 + 5.7i for the polarisation that absorbs most. By 5 eV that cross-section has risen further, to 71. The sphere's plasmon needs ε₁ near −3.5 and a small ε₂."]}, "run_times": {"this_property": ["r²SCAN single point with independent-particle optics (12 atoms, 256 k-points, 182 bands, k·p interpolation between the k-points): 1.8 min on 4 vCPUs (AMD EPYC)."]}}